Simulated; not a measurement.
{"formula": "Sc2PBr2", "space_group": "P-3m1", "property": "orbital make-up of the electronic states", "method": {"name": "r²SCAN+rVV10, with Löwdin's projections of the states", "program": "our DFT code", "known_error": "In our tests on 61 crystals, our DFT code and VASP agreed within 0.05 eV on a centre and 1 point on a share nine times in ten, but another choice of orbitals often changes a share by 10 to 60% of itself, and typically moves a centre by 0.1 eV, or by 0.3 for an early metal's d and 0.7 for a metal's p."}, "notes": ["Our DFT code projects the states on free atoms' orbitals, made orthogonal by Löwdin's method, and our own script averages over energy, so counts and shares are approximate.", "A shell's centre is the mean energy of the middle 80% of its filled states, over all its element's atoms, and its marks are the means around their 10% and 90% points. Its count includes its share of the bonds, so a formally empty shell has one too.", "Energies are from the Fermi level, and states are counted down to −17 eV. A shell may have gaps between its marks, so its centre is a mean and needn't be a level. Weight in a distant band can pull a mark far out, and the centre too.", "Densities of states are of both spins, and are converged to about 5%, except beside narrow peaks and in dips. Those at the Fermi level are averaged over about 0.1 eV, so beside a steep edge they take in its tail.", "The rest of the states lies in shells that aren't named, such as most elements' outer s, or in no orbital, as between the atoms. Most metals' empty p shells aren't projected on, so their neighbours' counts and shares take in part of that weight.", "The d shell of Sc is wide enough to take in part of the neighbours' states, so its weight in the filled states and at the Fermi level can be too high.", "These states are calculated without spin–orbit coupling, which would split Br 4p."], "structure": {"cell": {"a": 3.756, "c": 9.51}, "sites": [["Sc", "2d", "1/3", "2/3", 0.1495], ["P", "1a", 0, 0, 0], ["Br", "2d", "1/3", "2/3", 0.6695]], "relaxed_in": "r²SCAN+rVV10", "starting_structure": "a calculated one, made by putting other elements into a structure from the Materials Project or the Crystallography Open Database and relaxing it with the learned potential PET-OMat"}, "values": {"filled_shells": {"Sc 3d": {"electrons_per_atom": 1.8, "centre_eV": -3.4, "lower_mark_eV": null, "upper_mark_eV": -0.3}, "P 3p": {"electrons_per_atom": 4.1, "centre_eV": -3.61, "lower_mark_eV": -5.5, "upper_mark_eV": -2.7}, "Br 4p": {"electrons_per_atom": 5.4, "centre_eV": -4.93, "lower_mark_eV": -6.1, "upper_mark_eV": -3.8}}, "states_at_the_fermi_level_per_eV_per_atom": 0.29, "mean_states_per_eV_per_atom_in_ranges_from_the_fermi_level": {"−1.5 to 0 eV": 0.13, "−0.3 to 0 eV": 0.27, "0 to 0.3 eV": 0.36, "0 to 1.5 eV": 0.44}, "shares_at_the_fermi_level_percent": {"Sc 3d": 86, "Br 4p": 6, "P 3p": 3, "the rest": 5}, "states_at_the_fermi_level_per_eV_per_atom_of_its_element": {"Sc 3d": 0.62, "P 3p": 0.042, "Br 4p": 0.041}}, "ground_state": {"method": "r²SCAN+rVV10", "program": "our DFT code", "energy_above_hull_meV_per_atom": 0, "magnetic_order": "none"}, "notes_on_the_results": {"notes": ["Part of Sc 3d lies far down, among the s bands, which pull its lower mark down to −8.0 eV, so that isn't given as a value.", "Within 1.5 eV of the Fermi level the density of states, per eV and atom and averaged over about 0.1 eV, is highest (1.12) at the upper end of that range. Unaveraged, it is under 0.002, as in a gap or a very light band, from about −2.00 to −0.95 eV."]}, "run_times": {"this_property": ["Our DFT code, r²SCAN+rVV10 single point with density of states (5 atoms, 484 k-points, 2,800-point k-mesh for the density of states): 11 s on 16 vCPUs (Intel Xeon)."]}}